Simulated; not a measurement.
{"property": "binding of a point defect to a dislocation", "host": "SiC", "host_structure": "zinc-blende", "dislocation": "Lomer edge dislocation", "burgers_vector": "1/2⟨110⟩, 3.08 Å long", "line": "⟨110⟩", "glide_plane": "{001}", "core": "Si core", "form": "5/7 ring (rings as seen along the line)", "defect": "Cr in place of Si", "series": ["Substitutes for Si, and its vacancy, at the Lomer edge dislocation (Si core) in 3C-SiC, by defect", "Cr in place of Si at the dislocations of 3C-SiC, by dislocation"], "definition": "The defect's energy in the perfect crystal less that at its best place found at the core, each over the same cell without it, so that a positive value means attraction. The defect is defined by the atoms added and removed, and may take any shape. The main value has the Fermi level at the middle of each method's own gap, and on each side the charge that HSE06 makes stable there, among those found. The cores' own bands keep their filling.", "cell": "A periodic cell of 560 atoms, 12.3 Å long along the line, has two straight dislocations of opposite sign. Each lies 15 Å from the nearest other, and the cell was strained to cancel its mean stress, except along the line. The two cores are chemically unlike. One dislocation takes the defect.", "method": "Plane-wave PAW DFT in our DFT code, at 0 K, with no vibrations or spin–orbit coupling. Every run has a cutoff of 330 eV (the middle of its fade, and below the program's default for many elements) and Gaussian smearing of 0.01 eV. r²SCAN relaxed the structures, at its own lattice. The values in HSE06 and a dielectric-dependent r²SCAN hybrid (15.3% exact exchange, which is 1/ε∞ in r²SCAN) are single points on those. Each supercell's energy follows our DFT code's search for lower electronic states, magnetic ones included. The reference is a perfect supercell of 576 atoms with the same length along the line. Forces are under 0.02 eV/Å, at the k-point (¼, ¼, ¼). Charged cells have Kumagai and Oba's correction, with r²SCAN's static permittivity (a mean of 9.8), and the two cells are aligned by the potential at the atoms farthest from the cores. A charge counts only where our own test finds its carriers bound to the defect, and not spread through the cell or along a core. A carrier that only a hybrid's own relaxation would trap is missed.", "search": "At the core the learned potential PET-OMat made 53 relaxations, from unlike sites and from random leaps. At each charge of the main search another learned potential relaxed 30 starts. DFT relaxed 16 structures: the lowest of those and some sites picked for their strain or bonding, and at other charges its own lowest and some with a bond opened. The perfect crystal was searched likewise, with 4 in DFT.", "known_errors": "This kind of calculation missed its small check against measurements. In Si, r²SCAN binds neutral O 44% and neutral B 90% more strongly than measured, and neutral Au 53% more weakly, though measurements average over sites. A weaker check of sites, mostly against images of nitride alloys, passed with 9 of 10: in eight cases in GaN, AlN and diamond (four from one experiment) r²SCAN puts the solute on the observed side of the core, as its size alone would, and in GaN it picks the dislocation that gathers more Al, but not the one that gathers more Mg. Binding energies in other hosts, and the charge levels, are unchecked. In 15 repeats, a cell with 1.8 times the atoms changed r²SCAN's binding by 0.025 eV (3%) on average, and by up to 0.08 eV (20%) for a charged dopant in GaAs. In 5, a longer line changed it by 0.016 eV (1%) on average. In 29 random cases, two searches from different seeds, one twice as wide and neither with exchanges of atoms, gave main values within 0.05 eV in 25. For a vacancy and an interstitial in SiC they differed by 0.6 and 0.7 eV (19 and 66%). In 6 cases the energy at some charge differed by over 0.1 eV, so the other charges and the levels are less sure. On 67 bindings in 14 semiconductors, r²SCAN in VASP differed by 0.024 eV (2%) on average, and at most by 0.18 eV (43%), for Cu in InP. That leaves out five in which VASP ended in another spin state, and those in which it gave no value. In 58 tests of r²SCAN, PBEsol and RPBE on small cells, these settings gave forces within 0.5% of those at 600 eV with the default cores.", "doubts": ["Some of these results are doubtful; see the notes after them."], "charge": {"at_the_core": 0, "in_the_perfect_crystal": 0}, "binding_energy_eV": {"r²SCAN": 0.72, "HSE06": 0.74, "dielectric-dependent r²SCAN hybrid": 0.75}, "agreement": "All find attraction. They span 0.03 eV, or 4% of their mean size.", "by_charge": {"+2": {"r²SCAN at the core": "4 C at 1.81–2.06 Å, 0.0 μB, but not stable while the clean core is neutral, so the core itself may hold these carriers", "r²SCAN in the perfect crystal": "4 C at 1.86 Å, 0.0 μB, and metastable, as freeing carriers to a band gains 0.33 eV"}, "+1": {"r²SCAN at the core": "4 C at 1.86–2.06 Å, 1.0 μB, but not stable while the clean core is neutral, so the core itself may hold these carriers", "r²SCAN in the perfect crystal": "4 C at 1.90 Å, 1.0 μB"}, "0": {"r²SCAN at the core": "4 C at 1.98–2.23 Å, 2.0 μB", "r²SCAN in the perfect crystal": "4 C at 1.95 Å, 2.0 μB", "binding_eV": {"r²SCAN": 0.72, "HSE06": 0.74}}, "−1": {"r²SCAN at the core": "4 C at 2.04–2.28 Å, 3.0 μB", "r²SCAN in the perfect crystal": "not calculated"}, "−2": {"r²SCAN at the core": "leaves electrons in a band", "r²SCAN in the perfect crystal": "leaves electrons in a band"}}, "charge_levels": {"about": "Transitions between the charges that count, in eV above the perfect crystal's valence edge, so with no shallow, hydrogen-like ones. HSE06 has only the charges that r²SCAN makes stable in or near its gap, at the core or in the crystal. The core's are given only within the window in which the clean core stays neutral, as judged by the clean array's bands and by opening a bond to trap two carriers.", "r²SCAN": {"crystal's_gap": 1.72, "in_the_perfect_crystal": {"+1/0": 0.07}, "window": [0.34, 1.66], "at_the_core": {"0/−1": 1.4}, "binding_eV_with_the_Fermi_level_at_the_window's_ends": [0.72, 0.98]}, "HSE06": {"crystal's_gap": 2.23, "in_the_perfect_crystal": {"+1/0": 0.12}, "window": [0.34, 2.18], "at_the_core": {"0/−1": 1.53}, "binding_eV_with_the_Fermi_level_at_the_window's_ends": [0.74, 1.39]}}, "by_place": {"about": "r²SCAN's binding at each unlike place that it relaxed, with the charge 0 there and in the perfect crystal. ", "columns": ["x from the core's middle (Å)", "y", "the clean site's volume (% over the crystal's)", "nearest atoms", "binding (eV)"], "rows": [[-1.9, 0.3, 14.5, "4 C at 1.98–2.23 Å", 0.72], [0.0, 2.4, 12.6, "4 C at 1.98–2.08 Å", 0.64], [-3.3, 2.6, 5.4, "4 C at 1.96–2.04 Å", 0.29], [-7.8, 4.9, 0.0, "4 C at 1.92–1.97 Å", 0.04, "between the dislocations"], [-1.2, -2.2, 13.5, "3 C + 1 Si at 1.84–2.36 Å", -0.31], [0.0, -4.4, -11.1, "4 C at 1.88–1.90 Å", -0.35]]}, "structures_in_r²SCAN": {"about": "Of the main states. Atoms are given in Å from the guest, with z along the line, and at the core y normal to {001}. The crystal's nearest neighbours are 1.89 Å apart. A Löwdin charge depends on its basis, and suits only a comparison of the two places.", "clean_core": {"period_ang": 3.08, "in_6.16_ang_of_line": {"rings_of_3_4_5_or_7_atoms": {"5": 4, "7": 4}, "atoms_without_their_four_usual_neighbours": {"Si bonded to 3 C and 1 Si": 4}}, "shortest_and_longest_bonds_ang": {"Si–C": [1.8, 2.18], "Si–Si": [2.3, 2.3]}, "least_and_greatest_bond_angle_deg": [97, 129]}, "at_the_core": {"ang_from_the_core's_middle": 1.9, "side": "level with its middle", "clean_site's_Voronoi_volume_percent_over_the_crystal's": 14.5, "clean_site's_neighbours": {"C": 4}, "electron's_potential_energy_at_the_clean_site_over_the_far_atoms'_eV": -0.41, "nearest_atoms": "4 C at 1.98–2.23 Å", "ang_off_its_site": 0.1, "host_atoms_that_moved_over_0.3_bonds": 0, "Lowdin_charge_e": 1.11, "moment_added_to_the_cell_muB": 2.0, "guest's_Hirshfeld_moment_muB": 2.12, "atoms": ["Cr 0.00 0.00 0.00", "C -1.58 1.18 0.00", "C -0.49 -1.11 1.57", "C -0.49 -1.11 -1.57", "C 2.00 0.99 0.00", "Si 0.70 -2.49 1.53", "Si 0.70 -2.49 -1.53", "Si -0.11 -0.02 3.08", "Si -0.11 -0.02 -3.08", "Si -1.41 2.29 -1.54", "Si -1.41 2.29 1.54", "Si 1.90 2.13 -1.54", "Si 1.90 2.13 1.54", "Si -3.29 0.12 0.00"]}, "in_the_perfect_crystal": {"nearest_atoms": "4 C at 1.95 Å", "ang_off_its_site": 0.0, "host_atoms_that_moved_over_0.3_bonds": 0, "Lowdin_charge_e": 1.1, "moment_added_to_the_cell_muB": 2.0, "guest's_Hirshfeld_moment_muB": 1.93, "relaxation_volume_from_the_cell's_pressure_ang3": 2.9, "atoms": ["Cr 0.00 0.00 0.00", "C 0.92 -0.65 -1.59", "C 0.92 -0.65 1.59", "C -1.84 -0.65 0.00", "C 0.00 1.95 0.00", "Si 0.00 0.00 3.09", "Si 0.00 0.00 -3.09", "Si -2.68 0.00 -1.55", "Si -1.78 -2.53 0.00", "Si -2.68 0.00 1.55", "Si -0.89 2.52 -1.55", "Si -0.89 2.52 1.55", "Si 0.89 -2.53 1.54", "Si 0.89 -2.53 -1.54", "Si 1.79 2.52 0.00", "Si 2.68 0.00 1.54", "Si 2.68 0.00 -1.54"]}}, "notes_on_the_results": {"doubts": ["So whatever happens over about 5 Å from a core may owe more to the cell than to a lone dislocation."]}, "run_times": ["r²SCAN relaxation of the host alone in the dipole's cell, with a search for lower electronic states, in our DFT code (560 atoms): 261 s on 16 vCPUs (AMD EPYC).", "a search of a defect's sites and shapes, with the learned potential PET-OMat, 2 runs (560 to 576 atoms): 179 to 212 s each on 16 vCPUs (AMD EPYC, Intel Xeon).", "r²SCAN relaxation of the defect in the dipole's cell, with a search for lower electronic states, in our DFT code, 16 runs (560 atoms): 27 to 98 s each on one H100.", "relaxations with a learned potential, and not DFT, 9 runs (560 to 576 atoms): 4 to 9 s each on one shared H100.", "HSE06 single point of the defect in the dipole's cell, with a search for lower electronic states, in our DFT code, 4 runs (560 atoms): 47 to 94 s each on one H100.", "HSE06 single point of the host alone in the dipole's cell, with a search for lower electronic states, in our DFT code (560 atoms): 32 s on one H100.", "r²SCAN relaxation of carriers that the clean core traps, in the dipole's cell, with a search for lower electronic states, in our DFT code, 2 runs (560 atoms): 277 to 365 s each on 16 vCPUs (AMD EPYC).", "dielectric-dependent r²SCAN hybrid single point of the defect in the dipole's cell, with a search for lower electronic states, in our DFT code (560 atoms): 59 s on one H100.", "dielectric-dependent r²SCAN hybrid single point of the host alone in the dipole's cell, with a search for lower electronic states, in our DFT code (560 atoms): 39 s on one H200.", "r²SCAN relaxation of the host alone in the perfect supercell, with a search for lower electronic states, in our DFT code (576 atoms): 245 s on 16 vCPUs (AMD EPYC).", "r²SCAN relaxation of the defect in the perfect supercell, with a search for lower electronic states, in our DFT code, 4 runs (576 atoms): 28 to 46 s each on one H100.", "HSE06 single point of the defect in the perfect supercell, with a search for lower electronic states, in our DFT code, 3 runs (576 atoms): 37 to 75 s each on one H100.", "HSE06 single point of the host alone in the perfect supercell, with a search for lower electronic states, in our DFT code (576 atoms): 29 s on one H200.", "dielectric-dependent r²SCAN hybrid single point of the defect in the perfect supercell, with a search for lower electronic states, in our DFT code (576 atoms): 49 s on one H100.", "dielectric-dependent r²SCAN hybrid single point of the host alone in the perfect supercell, with a search for lower electronic states, in our DFT code (576 atoms): 36 s on one H200."]}